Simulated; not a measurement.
{"formula": "NiRhPdSn", "space_group": "I-4m2", "property": "plasma frequency and Fermi velocity", "method": {"name": "r²SCAN", "program": "The DFT code and BoltzTraP2 26.3.1", "known_error": "In our tests on 28 metals, its plasma frequencies missed the measured ones by 13% in the median and were mostly too high, most of all in the magnets Fe and FeSn, at 1.7 and 2.6 times the measured."}, "notes": ["BoltzTraP2 interpolated the bands from 3989 irreducible k-points. The sums over the Fermi surface are at 300 K, without spin–orbit coupling, averaged over magnetic domains. The plasma frequency is Drude's, unscreened. All electrons are taken to have one mean free path λ, which isn't calculated. Correlations that make electrons heavier are left out.", "These are the figures of the magnetic order that is given, and can change much with that order.", "The remaining notes are on the crystal's structure and ground state.", "r²SCAN can give a metal moments that are too large, or that the real one lacks, and can choose the wrong order."], "caution": "The crystal's structure or ground state is in some doubt; see the notes after the results.", "values": {"plasma_frequency_eV": 3.28, "rms_fermi_velocity_1e5_m_per_s": 3.13, "resistivity_times_mean_free_path_1e-16_ohm_m2": 18.1, "lowest_plasma_frequency_eV": 3.04, "highest_plasma_frequency_eV": 3.73, "resistivity_times_mean_free_path_along_best_axis_1e-16_ohm_m2": 15.1, "resistivity_times_mean_free_path_along_worst_axis_1e-16_ohm_m2": 20.2}, "structure": {"cell": {"a": 4.076, "c": 7.103}, "sites": [["Ni", "2a", 0, 0, 0], ["Rh", "2c", 0, 0.5, 0.25], ["Pd", "2d", 0, 0.5, 0.75], ["Sn", "2b", 0, 0, 0.5]], "relaxed_in": "r²SCAN", "starting_structure": "a calculated one from the Alexandria database"}, "ground_state": {"method": "r²SCAN", "program": "dft", "energy_above_hull_meV_per_atom": 55, "magnetic_order": "antiferromagnetic", "kind_of_order_is_decided_in_this_method": false}, "notes_on_the_results": {"notes": ["The plasma frequency is 3.04 eV in the ab plane and 3.73 along c, with a root mean square of 3.28. On their own k-mesh, these sums have 0.62 states per eV and atom at the Fermi level.", "The resistivity times λ is 20.2 × 10⁻¹⁶ Ω m² in the ab plane and 15.1 along c, with a harmonic mean of 18.1.", "The remaining notes are on the crystal's structure and ground state.", "The magnetic order is undecided, since the lowest states are too close to rank with confidence.", "In its magnetic order, a distortion strains the crystal by up to 0.3% and shifts atoms by up to 0.02 Å, which is averaged out in the structure that is given."]}, "run_times": {"this_property": ["r²SCAN single point with band energies, 15 runs (8 atoms, 800 k-points, spin-polarised): from 36 s (bands at 569 k-points) to 70 s (bands at 570 k-points) on 16 vCPUs (AMD EPYC), summing to 13 min.", "BoltzTraP2, band interpolation and Boltzmann transport, 3 runs (8 atoms, 12 bands): from 19 s (202 irreducible k-points) to 33 s (1,342 irreducible k-points) on 4 vCPUs (Intel Xeon), summing to 71 s.", "BoltzTraP2, band interpolation and Boltzmann transport (8 atoms, 12 bands, 3,989 irreducible k-points): 52 s on 32 vCPUs (AMD EPYC).", "Together these used 4.1 vCPU-hours."]}}